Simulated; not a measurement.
{"formula": "SmPtGa", "space_group": "Pnma", "property": "Bader charges", "method": {"name": "r²SCAN, with Bader's analysis of the density", "program": "our DFT code", "known_error": "In our tests on ten compounds of lanthanides with 4f in the core, our DFT code's charge on the lanthanide was 0.03 to 0.08 e higher than VASP's, and no other element's differed by more."}, "notes": ["A Bader charge is not an oxidation state: in a salt it's usually smaller, and in an alloy it also counts how the atoms share the space.", "Our own script averages the atoms' charges, and gives any maximum of the density on a bond between two like atoms of a non-metal or metalloid to those atoms.", "Electrons between the atoms, as in an electride, count as an atom's unless the density has a maximum there.", "The values leave out spin–orbit coupling.", "The remaining notes are on the crystal's structure and ground state.", "Sm is calculated as trivalent, with its 4f electrons held in the core, so their moment and levels are left out. Its PAW file is pslibrary's, regenerated with an added f projector that was set by agreement with VASP.", "The ground state's values with spin–orbit coupling are our DFT code's without it, plus the changes that VASP finds in r²SCAN, since our DFT code can't add it with our PAW files that hold 4f electrons in the core."], "structure": {"cell": {"a": 7.074, "b": 4.456, "c": 7.671}, "sites": [["Sm", "4c", 0.0164, 0.25, 0.1981], ["Pt", "4c", 0.2827, 0.25, 0.9035], ["Ga", "4c", 0.1707, 0.25, 0.5766]], "relaxed_in": "r²SCAN", "starting_structure": "a calculated one from the Materials Project"}, "values": {"mean_charges_e": {"Sm": 1.58, "Pt": -1.68, "Ga": 0.1}, "mean_basin_volumes_Å3": {"Sm": 18.0, "Pt": 26.3, "Ga": 16.2}}, "ground_state": {"method": "r²SCAN", "program": "our DFT code", "energy_above_hull_meV_per_atom": 0, "magnetic_order_without_4f_moments": "none"}, "run_times": {"this_property": ["Our DFT code, r²SCAN single point with Bader charges (12 atoms, 400 k-points): 20 s on 16 vCPUs (AMD EPYC)."]}}